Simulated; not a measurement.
{"formula": "Cu2HgSiSe2S2", "space_group": "Fmm2", "property": "relaxed structure and formation energy", "method": {"name": "r²SCAN", "program": "dft", "known_error": "On compounds other than oxides and halides in our tests, it missed measured formation enthalpies by 0.06 eV per atom and volumes by 1.6% on average. Its competing phases and elements may have used one too. Put on one zero, their energies agreed within 0.13 meV per atom in nine of ten, but about one magnetic run in fifty ended in another state."}, "notes": ["A learned potential took the relaxation's first steps, and DFT finished it. No distortion of lower symmetry was looked for, except any that an order of spins or orbitals brings, so the crystal may be unstable against one.", "The values with spin–orbit coupling rest on a further run, with no atom moved. All the others leave it out.", "The hull is built from a list of measured and predicted phases of these elements, in the same method. Most of those were relaxed by a learned potential and then loosely by DFT, which in a few left the potential's cell as it was.", "In our tests the cohesive energies of 22 transition metals missed by 0.4 eV per atom on average, and a compound carries its elements' errors in proportion.", "The formation energy is relative to fcc Cu, solid Hg, diamond Si, trigonal Se and orthorhombic S₈.", "Our list of phases has no other structure of this formula, so none was compared.", "r²SCAN puts Cu's and Ag's filled d levels too high, so such a compound's gap is typically 0.6 to 1.1 eV too narrow, and can close."], "caution": "Some of these results are doubtful; see the notes after them.", "structure": {"cell": {"a": 7.92, "b": 7.962, "c": 10.574}, "sites": [["Cu", "8b", 0.25, 0.25, 0], ["Hg", "4a", 0, 0, 0.2376], ["Si", "4a", 0, 0, 0.7272], ["Se", "8c", 0, 0.2195, 0.8681], ["S", "8d", 0.2167, 0, 0.6043]], "relaxed_in": "r²SCAN", "before_relaxation": {"source": "a calculated one from the Open Quantum Materials Database", "space_group": "Fmm2", "cell": {"a": 7.992, "b": 8.013, "c": 10.65}, "sites": [["Cu", "8b", 0.25, 0.25, 0], ["Hg", "4a", 0, 0, 0.2368], ["Si", "4a", 0, 0, 0.7275], ["Se", "8c", 0, 0.2196, 0.8692], ["S", "8d", 0.2157, 0, 0.6042]]}}, "values": {"formation_energy_eV_per_atom": -0.418, "energy_above_hull_meV_per_atom": 23, "cohesive_energy_eV_per_atom": 3.4, "band_gap_eV": 0.53, "gap_is_direct": true, "least_direct_gap_eV": 0.53, "density_g_per_cm3": 5.76, "volume_Å3_per_atom": 20.84, "magnetic_order": "none", "formation_energy_with_spin_orbit_eV_per_atom": -0.42, "band_gap_with_spin_orbit_eV": 0.53, "least_direct_gap_with_spin_orbit_eV": 0.53, "dimensions_of_bonding": 3, "is_polar": true, "nearest_neighbours_Å": {"Si–S": 2.15, "Cu–S": 2.29, "Si–Se": 2.3, "Hg–Se": 2.63}, "neighbours": {"Cu": "2 S at 2.29 Å and 2 Se at 2.43 Å [CuS₂Se₂ tetrahedron, angles 106 to 122°]", "Hg": "2 Se at 2.63 Å and 2 S at 2.65 Å [HgSe₂S₂ tetrahedron, angles 106 to 117°]", "Si": "2 S at 2.15 Å and 2 Se at 2.30 Å [SiS₂Se₂ tetrahedron, angles 99 to 113°]", "Se": "1 Si at 2.30 Å, 2 Cu at 2.43 Å and 1 Hg at 2.63 Å", "S": "1 Si at 2.15 Å, 2 Cu at 2.29 Å and 1 Hg at 2.65 Å"}, "shortest_distances_of_other_pairs_Å": {"Cu–Si": 3.7, "Cu–Hg": 3.77, "Cu–Cu": 3.96, "Hg–Si": 3.96}, "lowest_mixture_of_other_formulas": [{"formula": "Cu5Si2S7", "space_group": "C2", "share_of_atoms": 0.5, "formation_energy_eV_per_atom": -0.55, "structure_is_by_analogy": true}, {"formula": "Cu2HgSiSe4", "space_group": "Pmn2_1", "share_of_atoms": 0.286, "formation_energy_eV_per_atom": -0.353, "structure_is_from": "the Materials Project"}, {"formula": "Hg2SiSe4", "space_group": "I-4", "share_of_atoms": 0.125, "formation_energy_eV_per_atom": -0.377, "structure_is_by_analogy": true}, {"formula": "HgSe", "space_group": "P3_221", "share_of_atoms": 0.071, "formation_energy_eV_per_atom": -0.261, "structure_is_from": "the Materials Project"}, {"formula": "Hg", "share_of_atoms": 0.018}], "energy_above_that_mixture_meV_per_atom": 23}, "notes_on_the_results": {"notes": ["With a gap as narrow as this crystal's, r²SCAN can put the wrong valley lowest, as it does in Ge.", "Through its 2 Se and 2 S, Cu shares corners with 4 Cu (Cu–Se/S–Cu 109 to 121°), 4 Hg and 4 Si. Through its 2 Se and 2 S, Hg shares corners with 8 Cu and 4 Si. Through its 2 Se and 2 S, Si shares corners with 8 Cu and 4 Hg.", "The Cu₅Si₂S₇ in the mixture lies 8 meV per atom below a measured form, which is in space group Cc (COD 2107232).", "The HgSe in the mixture lies 5 meV per atom below its usual form, which is in space group F-43m (COD 9000047).", "No moments survive from a start with parallel spins.", "The band gap is direct, at Γ."]}, "run_times": {"relaxation_and_ground_state": ["The learned potential PET-MAD, first guess at the structure, which DFT may not use (8 atoms): 18 s on 4 vCPUs (AMD EPYC).", "r²SCAN single point, 4 runs (8 atoms): from 9 s (75 k-points) to 22 s (256 k-points) on 4 vCPUs (AMD EPYC), summing to 69 s.", "r²SCAN relaxation (8 atoms, 5×5×5 k-mesh, 6 steps): 25 s on 4 vCPUs (AMD EPYC).", "r²SCAN single point with band energies, 2 runs (8 atoms, 128 k-points): 17 s (bands at 5 k-points) and 33 s (bands at 136 k-points) on 4 vCPUs (AMD EPYC).", "r²SCAN+SOC single point with band energies (8 atoms, 75 k-points, bands at 8 k-points): 23 s on 4 vCPUs (AMD EPYC).", "Together these used 12 vCPU-minutes."]}}